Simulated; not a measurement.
{"material": "Si₀.₅₃₁₂₅Ge₀.₄₆₈₇₅/Si₀.₄₀₆₂₅Ge₀.₅₉₃₇₅ on Ge(001)", "family": "junctions of silicon, germanium and tin", "design": {"substrate": "Ge", "face": "001", "first": "Si0.53125Ge0.46875", "second": "Si0.40625Ge0.59375"}, "junction": "Si₀.₅₃₁₂₅Ge₀.₄₆₈₇₅/Si₀.₄₀₆₂₅Ge₀.₅₉₃₇₅ on Ge(001)", "substrate": "Ge", "face": "001", "method": "VASP. Each layer is strained to the substrate's lattice and relaxed in r²SCAN+rVV10. Its band edges are HSE06's, plus the shift that spin–orbit coupling gives the valence edge in r²SCAN. A superlattice of the two, relaxed in r²SCAN, lines them up. An alloy's conduction edge is the centre of its lowest unfolded valley. Its valence edge comes from the centre of its cell's three top levels, split again by the standard three-band formula, with its parents' calculated splitting under this strain and the cell's own strength of spin–orbit coupling.", "check_against_measurements": {"summary": "Against 19 measured junctions on (001), the barrier for holes missed by 0.10 eV on average, which passed narrowly. Most were measured by only one laboratory each, 17 have pure silicon as one side, and only three differ in tin, by up to 10%. The four barriers for electrons all join silicon to alloys with at most 35% germanium, so those in germanium-rich or tin alloys are unchecked, as are junctions of germanium with its tin alloys, the (110) face and the gaps.", "properties": {"barrier for holes": {"bar": "met", "least_change_taken_as_resolved": "0.2 eV"}, "barrier for electrons": {"bar": "missed, with only four measured junctions against the six needed, though those were 0.05 eV off on average", "least_change_taken_as_resolved": "0.2 eV"}}}, "limits": "The atoms are at rest and the interfaces abrupt. Each layer is taken as coherent and uniform, whether or not it could be grown so. This method's gaps are mostly too small, by up to about 0.3 eV in cubic III–V compounds, 0.5 in cubic II–VI ones and 0.9 in ZnO, so it can close a narrow gap that is really open. Against the centre of the top levels in cells of 256 atoms, in r²SCAN without spin–orbit coupling, an alloy's valence edge was mostly within 0.04 eV, but up to 0.12 too low in alloys of very unlike anions, whose highest, partly localised level lay up to 0.18 above it. The small cell also mixes the valleys, so the conduction edge can lie 0.3 eV above the cell's lowest level, and is then uncertain by about 0.1.", "definition": "A barrier is the step in energy that a carrier meets in passing from the first layer into the second, as the mean of the superlattice's two interfaces. For electrons it is the second layer's conduction edge less the first's, and for holes the first layer's valence edge less the second's.", "barriers_eV": {"HSE06": {"electrons": 0.129, "holes": -0.054}, "HSE06 with spin–orbit coupling": {"electrons": 0.129, "holes": -0.065}}, "alignment_as_calculated": "of type II, with electrons in the first layer and holes in the second, whose edges lie 0.58 eV apart, though its smaller barrier is near enough to zero for the method's error to change the type", "first_layer": {"material": "Si0.53125Ge0.46875", "cell": "one special quasirandom structure of 32 atoms", "unstrained_a_by_Vegards_law_A": 5.534, "mean_strain_in_plane_percent": 2.1, "strain_along_growth_axis_percent": -1.84, "mean_tensile_stress_in_plane_GPa": 3.5, "mean_bond_lengths_A": {"Ge–Ge": 2.459, "Si–Ge": 2.418, "Si–Si": 2.379}, "band_gap_eV": {"HSE06": 0.663, "HSE06 with spin–orbit coupling": 0.646}, "HSE06_valleys_above_conduction_edge_eV": {"Δ": [0.39, 0.39, 0.0], "X": [0.5, 0.5, 0.16], "L": [0.54, 0.56, 0.55, 0.54], "Γ": [1.48]}, "splitting_of_top_two_valence_bands_from_its_parents_under_this_strain_eV": 0.233, "small_cells_own_highest_level_above_the_valence_edge_eV": -0.004, "structure_before_relaxing": {"cell_A": [[7.99, 0.0, 0.0], [0.0, 7.99, 0.0], [0.0, 0.0, 10.854]], "symbols": ["Ge", "Si", "Si", "Ge", "Ge", "Si", "Ge", "Si", "Ge", "Si", "Si", "Si", "Si", "Si", "Ge", "Ge", "Si", "Ge", "Si", "Si", "Si", "Ge", "Ge", "Ge", "Si", "Ge", "Si", "Ge", "Si", "Ge", "Ge", "Si"], "positions_A": [[0.0, 0.0, 0.678], [1.998, 0.0, 2.035], [1.998, 1.998, 3.392], [0.0, 1.998, 4.749], [0.0, 0.0, 6.106], [1.998, 0.0, 7.462], [1.998, 1.998, 8.819], [0.0, 1.998, 10.176], [0.0, 3.995, 0.678], [1.998, 3.995, 2.035], [1.998, 5.993, 3.392], [0.0, 5.993, 4.749], [0.0, 3.995, 6.106], [1.998, 3.995, 7.462], [1.998, 5.993, 8.819], [0.0, 5.993, 10.176], [3.995, 0.0, 0.678], [5.993, 0.0, 2.035], [5.993, 1.998, 3.392], [3.995, 1.998, 4.749], [3.995, 0.0, 6.106], [5.993, 0.0, 7.462], [5.993, 1.998, 8.819], [3.995, 1.998, 10.176], [3.995, 3.995, 0.678], [5.993, 3.995, 2.035], [5.993, 5.993, 3.392], [3.995, 5.993, 4.749], [3.995, 3.995, 6.106], [5.993, 3.995, 7.462], [5.993, 5.993, 8.819], [3.995, 5.993, 10.176]]}, "structure_after_relaxing": {"cell_A": [[7.99, 0.0, 0.0], [0.0, 7.99, 0.0], [0.0, 0.0, 10.865]], "symbols": ["Ge", "Si", "Si", "Ge", "Ge", "Si", "Ge", "Si", "Ge", "Si", "Si", "Si", "Si", "Si", "Ge", "Ge", "Si", "Ge", "Si", "Si", "Si", "Ge", "Ge", "Ge", "Si", "Ge", "Si", "Ge", "Si", "Ge", "Ge", "Si"], "positions_A": [[0.031, 0.031, 0.701], [2.024, -0.001, 2.068], [2.04, 2.001, 3.373], [0.016, 2.024, 4.719], [0.031, -0.03, 6.088], [2.027, 0.001, 7.443], [1.978, 2.002, 8.792], [0.016, 1.998, 10.184], [0.031, 3.964, 0.7], [2.028, 3.995, 2.062], [1.982, 5.988, 3.374], [0.015, 5.966, 4.72], [0.031, 4.024, 6.087], [2.002, 3.996, 7.421], [2.041, 5.989, 8.792], [0.017, 5.993, 10.184], [3.965, -0.029, 0.703], [5.965, -0.001, 2.071], [5.953, 2.001, 3.427], [3.98, 1.998, 4.754], [3.965, 0.029, 6.091], [5.962, 0.001, 7.445], [6.01, 2.003, 8.852], [3.976, 2.001, 10.236], [3.964, 4.025, 0.702], [5.961, 3.995, 2.064], [6.01, 5.988, 3.428], [3.98, 5.992, 4.755], [3.965, 3.967, 6.09], [5.989, 3.995, 7.421], [5.95, 5.988, 8.852], [3.977, 5.989, 10.233]]}}, "second_layer": {"material": "Si0.40625Ge0.59375", "cell": "one special quasirandom structure of 32 atoms", "unstrained_a_by_Vegards_law_A": 5.561, "mean_strain_in_plane_percent": 1.6, "strain_along_growth_axis_percent": -1.36, "mean_tensile_stress_in_plane_GPa": 2.7, "mean_bond_lengths_A": {"Ge–Ge": 2.457, "Si–Ge": 2.413, "Si–Si": 2.381}, "band_gap_eV": {"HSE06": 0.738, "HSE06 with spin–orbit coupling": 0.71}, "HSE06_valleys_above_conduction_edge_eV": {"Δ": [0.3, 0.3, 0.0], "X": [0.41, 0.41, 0.14], "L": [0.37, 0.36, 0.38, 0.37], "Γ": [1.11]}, "splitting_of_top_two_valence_bands_from_its_parents_under_this_strain_eV": 0.171, "small_cells_own_highest_level_above_the_valence_edge_eV": -0.004, "structure_before_relaxing": {"cell_A": [[7.99, 0.0, 0.0], [0.0, 7.99, 0.0], [0.0, 0.0, 10.957]], "symbols": ["Si", "Si", "Ge", "Ge", "Ge", "Si", "Si", "Ge", "Ge", "Ge", "Ge", "Ge", "Ge", "Si", "Ge", "Ge", "Si", "Ge", "Si", "Ge", "Ge", "Si", "Ge", "Si", "Si", "Ge", "Ge", "Si", "Ge", "Ge", "Si", "Si"], "positions_A": [[0.0, 0.0, 0.685], [1.998, 0.0, 2.054], [1.998, 1.998, 3.424], [0.0, 1.998, 4.794], [0.0, 0.0, 6.163], [1.998, 0.0, 7.533], [1.998, 1.998, 8.903], [0.0, 1.998, 10.272], [0.0, 3.995, 0.685], [1.998, 3.995, 2.054], [1.998, 5.993, 3.424], [0.0, 5.993, 4.794], [0.0, 3.995, 6.163], [1.998, 3.995, 7.533], [1.998, 5.993, 8.903], [0.0, 5.993, 10.272], [3.995, 0.0, 0.685], [5.993, 0.0, 2.054], [5.993, 1.998, 3.424], [3.995, 1.998, 4.794], [3.995, 0.0, 6.163], [5.993, 0.0, 7.533], [5.993, 1.998, 8.903], [3.995, 1.998, 10.272], [3.995, 3.995, 0.685], [5.993, 3.995, 2.054], [5.993, 5.993, 3.424], [3.995, 5.993, 4.794], [3.995, 3.995, 6.163], [5.993, 3.995, 7.533], [5.993, 5.993, 8.903], [3.995, 5.993, 10.272]]}, "structure_after_relaxing": {"cell_A": [[7.99, 0.0, 0.0], [0.0, 7.99, 0.0], [0.0, 0.0, 10.971]], "symbols": ["Si", "Si", "Ge", "Ge", "Ge", "Si", "Si", "Ge", "Ge", "Ge", "Ge", "Ge", "Ge", "Si", "Ge", "Ge", "Si", "Ge", "Si", "Ge", "Ge", "Si", "Ge", "Si", "Si", "Ge", "Ge", "Si", "Ge", "Ge", "Si", "Si"], "positions_A": [[0.026, 0.0, 0.701], [2.009, -0.007, 2.002], [2.006, 1.963, 3.388], [-0.024, 1.987, 4.784], [-0.004, 0.004, 6.237], [2.015, 0.024, 7.569], [2.034, 1.993, 8.902], [0.036, 1.962, 10.272], [-0.004, 3.995, 0.674], [2.036, 4.004, 2.023], [2.033, 6.029, 3.411], [0.013, 6.001, 4.809], [0.027, 3.99, 6.205], [2.01, 3.97, 7.573], [2.029, 5.997, 8.908], [-0.023, 6.029, 10.279], [3.969, 0.005, 0.653], [5.981, 0.028, 2.024], [5.984, 1.993, 3.417], [4.019, 1.984, 4.788], [3.999, -0.025, 6.198], [5.975, -0.029, 7.577], [5.958, 1.963, 8.932], [3.962, 1.99, 10.295], [3.999, 3.992, 0.627], [5.953, 3.968, 2.047], [5.959, 5.998, 3.441], [3.984, 6.005, 4.811], [3.967, 4.018, 6.168], [5.979, 4.026, 7.582], [5.961, 6.028, 8.939], [4.015, 6.002, 10.301]]}}, "superlattice_before_relaxing": {"cell_A": [[7.99, 0.0, 0.0], [0.0, 7.99, 0.0], [0.0, 0.0, 32.753]], "symbols": ["Ge", "Si", "Si", "Ge", "Ge", "Si", "Ge", "Si", "Ge", "Si", "Si", "Si", "Si", "Si", "Ge", "Ge", "Si", "Ge", "Si", "Si", "Si", "Ge", "Ge", "Ge", "Si", "Ge", "Si", "Ge", "Si", "Ge", "Ge", "Si", "Ge", "Si", "Si", "Ge", "Ge", "Si", "Si", "Si", "Si", "Ge", "Si", "Si", "Si", "Ge", "Si", "Ge", "Si", "Si", "Ge", "Ge", "Ge", "Si", "Si", "Ge", "Ge", "Ge", "Ge", "Ge", "Ge", "Si", "Ge", "Ge", "Si", "Ge", "Si", "Ge", "Ge", "Si", "Ge", "Si", "Si", "Ge", "Ge", "Si", "Ge", "Ge", "Si", "Si", "Si", "Si", "Ge", "Ge", "Ge", "Ge", "Ge", "Ge", "Si", "Ge", "Si", "Ge", "Si", "Ge", "Ge", "Si"], "positions_A": [[0.031, 0.031, 0.701], [2.024, 7.989, 2.068], [2.04, 2.001, 3.373], [0.016, 2.024, 4.719], [0.031, 7.96, 6.088], [2.027, 0.001, 7.443], [1.978, 2.002, 8.792], [0.016, 1.998, 10.184], [0.031, 3.964, 0.7], [2.028, 3.995, 2.062], [1.982, 5.988, 3.374], [0.015, 5.966, 4.72], [0.031, 4.024, 6.087], [2.002, 3.996, 7.421], [2.041, 5.989, 8.792], [0.017, 5.993, 10.184], [3.965, 7.961, 0.703], [5.965, 7.989, 2.071], [5.953, 2.001, 3.427], [3.98, 1.998, 4.754], [3.965, 0.029, 6.091], [5.962, 0.001, 7.445], [6.01, 2.003, 8.852], [3.976, 2.001, 10.236], [3.964, 4.025, 0.702], [5.961, 3.995, 2.064], [6.01, 5.988, 3.428], [3.98, 5.992, 4.755], [3.965, 3.967, 6.09], [5.989, 3.995, 7.421], [5.95, 5.988, 8.852], [3.977, 5.989, 10.233], [0.031, 0.031, 11.566], [2.024, 7.989, 12.932], [2.04, 2.001, 14.238], [0.016, 2.024, 15.583], [0.031, 3.964, 11.565], [2.028, 3.995, 12.926], [1.982, 5.988, 14.238], [0.015, 5.966, 15.584], [3.965, 7.961, 11.567], [5.965, 7.989, 12.936], [5.953, 2.001, 14.292], [3.98, 1.998, 15.619], [3.964, 4.025, 11.566], [5.961, 3.995, 12.929], [6.01, 5.988, 14.292], [3.98, 5.992, 15.619], [0.026, 0.0, 16.998], [2.009, 7.983, 18.299], [2.006, 1.963, 19.685], [7.967, 1.987, 21.08], [7.987, 0.004, 22.534], [2.015, 0.024, 23.865], [2.034, 1.993, 25.199], [0.036, 1.962, 26.569], [7.986, 3.995, 16.97], [2.036, 4.004, 18.32], [2.033, 6.029, 19.708], [0.013, 6.001, 21.106], [0.027, 3.99, 22.502], [2.01, 3.97, 23.87], [2.029, 5.997, 25.205], [7.967, 6.029, 26.576], [3.969, 0.005, 16.95], [5.981, 0.028, 18.321], [5.984, 1.993, 19.714], [4.019, 1.984, 21.085], [3.999, 7.966, 22.495], [5.975, 7.961, 23.874], [5.958, 1.963, 25.229], [3.962, 1.99, 26.592], [3.999, 3.992, 16.923], [5.953, 3.968, 18.344], [5.959, 5.998, 19.738], [3.984, 6.005, 21.108], [3.967, 4.018, 22.465], [5.979, 4.026, 23.879], [5.961, 6.028, 25.235], [4.015, 6.002, 26.598], [0.026, 0.0, 27.969], [2.009, 7.983, 29.27], [2.006, 1.963, 30.656], [7.967, 1.987, 32.051], [7.986, 3.995, 27.942], [2.036, 4.004, 29.291], [2.033, 6.029, 30.679], [0.013, 6.001, 32.077], [3.969, 0.005, 27.921], [5.981, 0.028, 29.292], [5.984, 1.993, 30.685], [4.019, 1.984, 32.056], [3.999, 3.992, 27.895], [5.953, 3.968, 29.315], [5.959, 5.998, 30.709], [3.984, 6.005, 32.079]]}, "superlattice_after_relaxing": {"cell_A": [[7.99, 0.0, 0.0], [0.0, 7.99, 0.0], [0.0, 0.0, 32.753]], "symbols": ["Ge", "Si", "Si", "Ge", "Ge", "Si", "Ge", "Si", "Ge", "Si", "Si", "Si", "Si", "Si", "Ge", "Ge", "Si", "Ge", "Si", "Si", "Si", "Ge", "Ge", "Ge", "Si", "Ge", "Si", "Ge", "Si", "Ge", "Ge", "Si", "Ge", "Si", "Si", "Ge", "Ge", "Si", "Si", "Si", "Si", "Ge", "Si", "Si", "Si", "Ge", "Si", "Ge", "Si", "Si", "Ge", "Ge", "Ge", "Si", "Si", "Ge", "Ge", "Ge", "Ge", "Ge", "Ge", "Si", "Ge", "Ge", "Si", "Ge", "Si", "Ge", "Ge", "Si", "Ge", "Si", "Si", "Ge", "Ge", "Si", "Ge", "Ge", "Si", "Si", "Si", "Si", "Ge", "Ge", "Ge", "Ge", "Ge", "Ge", "Si", "Ge", "Si", "Ge", "Si", "Ge", "Ge", "Si"], "positions_A": [[0.02, 0.011, 0.707], [2.025, 7.99, 2.058], [2.04, 2.003, 3.362], [0.017, 2.027, 4.711], [0.032, 7.96, 6.08], [2.027, 0.002, 7.439], [1.977, 2.004, 8.79], [0.018, 1.999, 10.186], [0.026, 3.983, 0.696], [2.033, 3.994, 2.042], [1.986, 5.986, 3.362], [0.019, 5.964, 4.711], [0.032, 4.024, 6.08], [2.001, 3.995, 7.416], [2.041, 5.987, 8.789], [0.018, 5.992, 10.185], [3.975, 7.962, 0.707], [5.965, 7.985, 2.083], [5.953, 2.005, 3.423], [3.979, 2.0, 4.747], [3.963, 0.031, 6.086], [5.962, 0.002, 7.442], [6.012, 2.005, 8.851], [3.975, 2.008, 10.236], [3.97, 4.022, 0.674], [5.956, 3.999, 2.058], [6.006, 5.984, 3.432], [3.977, 5.991, 4.754], [3.964, 3.965, 6.086], [5.99, 3.996, 7.417], [5.951, 5.987, 8.85], [3.976, 5.985, 10.233], [0.035, 0.032, 11.566], [2.032, 7.989, 12.932], [2.043, 1.993, 14.247], [0.013, 1.965, 15.582], [0.033, 3.965, 11.571], [2.023, 3.998, 12.946], [1.982, 5.999, 14.254], [0.007, 6.025, 15.592], [3.962, 7.961, 11.557], [5.959, 7.991, 12.92], [5.953, 1.987, 14.29], [3.987, 1.992, 15.626], [3.963, 4.026, 11.582], [5.967, 3.996, 12.943], [6.012, 6.005, 14.288], [3.992, 5.997, 15.625], [0.025, -0.025, 16.962], [1.999, 7.988, 18.291], [1.992, 1.959, 19.689], [7.964, 1.985, 21.092], [7.986, 0.001, 22.539], [2.014, 0.025, 23.869], [2.032, 1.993, 25.203], [0.035, 1.963, 26.577], [7.991, 4.022, 16.943], [2.025, 3.996, 18.324], [2.031, 6.031, 19.701], [0.016, 6.001, 21.108], [0.027, 3.99, 22.505], [2.01, 3.969, 23.872], [2.027, 5.996, 25.209], [7.965, 6.029, 26.585], [3.972, 0.027, 16.971], [5.994, 0.02, 18.317], [5.998, 1.991, 19.705], [4.021, 1.982, 21.073], [3.998, 7.967, 22.495], [5.975, 7.96, 23.876], [5.958, 1.963, 25.231], [3.962, 1.99, 26.589], [3.996, 3.967, 16.952], [5.966, 3.973, 18.34], [5.962, 5.997, 19.741], [3.982, 6.005, 21.105], [3.966, 4.015, 22.462], [5.979, 4.026, 23.879], [5.961, 6.027, 25.237], [4.016, 6.002, 26.595], [0.025, 0.001, 27.979], [2.016, 7.981, 29.273], [2.021, 1.967, 30.65], [7.974, 1.993, 32.022], [7.982, 3.995, 27.954], [2.045, 4.007, 29.288], [2.043, 6.027, 30.685], [0.008, 5.997, 32.059], [3.968, 0.003, 27.916], [5.972, 0.03, 29.296], [5.967, 1.99, 30.696], [4.009, 1.984, 32.102], [3.999, 3.993, 27.888], [5.941, 3.966, 29.323], [5.947, 6.001, 30.711], [3.985, 6.005, 32.113]]}, "run_times": ["r²SCAN+rVV10 relaxation of a strained layer in VASP, 2 runs (32 atoms): 1,240 to 1,410 s each on 16 vCPUs (AMD EPYC).", "r²SCAN and HSE06 levels of a strained layer in VASP, 2 runs (32 atoms): 2,267 to 2,364 s each on 16 vCPUs (AMD EPYC).", "r²SCAN levels of a strained layer, without and with spin–orbit coupling, in VASP, 2 runs (32 atoms): 621 to 754 s each on 16 vCPUs (AMD EPYC).", "r²SCAN relaxation of the superlattice in VASP (96 atoms): 730 s on 60 vCPUs (AMD EPYC)."]}